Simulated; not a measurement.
{"formula": "MgAuBi", "space_group": "F-43m", "property": "Mössbauer parameters", "of": {"nucleus": "197Au"}, "method": {"name": "r²SCAN+rVV10", "program": "dft", "known_error": "In our tests on ten salts, and no alloy, its splittings missed the measured ones by 0.4 mm/s on average, and by as much where they were small."}, "notes": ["The parameters are for atoms at rest. They are calculated with harder PAW data than usual. Velocities are for the γ ray of 77.3 keV.", "The line was fitted to shifts from −1.47 to +2.45 mm/s, so one outside that range may be further off.", "The values leave out spin–orbit coupling."], "values": {"sites": {"Au": {"isomer_shift_mm_per_s": null, "quadrupole_splitting_mm_per_s": 0}}}, "structure": {"cell": {"a": 6.615}, "sites": [["Mg", "4a", 0, 0, 0], ["Au", "4c", 0.25, 0.25, 0.25], ["Bi", "4b", 0.5, 0.5, 0.5]], "relaxed_in": "r²SCAN+rVV10", "starting_structure": "a calculated one from the Alexandria database"}, "ground_state": {"method": "r²SCAN+rVV10", "program": "dft", "energy_above_hull_meV_per_atom": 62, "magnetic_order": "none"}, "notes_on_the_results": {"notes": ["At Au the isomer shift comes out as +3.41 mm/s.", "By Löwdin's projections, Au's d orbitals hold 9.74 electrons. These counts move charge from anions to cations, so they compare only between sites with like neighbours, and to about 0.03 electron.", "The isomer shift is against a source in Pt, from the density at the nucleus by a straight line that is fitted to the measured shifts of 12 sites. It misses those by nearly a fifth of their range, so the shift isn't given as a value.", "The remaining notes are on the crystal's structure and ground state.", "Spin–orbit coupling takes the ground state's density of states at the Fermi level from 0.19 to 0.14 per eV per atom."]}, "run_times": {"this_property": ["r²SCAN+rVV10 single point with electric field gradients, 2 runs (3 atoms, 800 eV cutoff): 17 s (5,488 k-points) and 33 s (24×24×24 k-mesh) on 4 vCPUs (AMD EPYC).", "r²SCAN+rVV10 single point (3 atoms, 14×14×14 k-mesh): 6 s on 4 vCPUs (AMD EPYC).", "Together these used 3.7 vCPU-minutes."]}}